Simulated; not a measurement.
{"formula": "MgIr2Al2", "space_group": "P4/mbm", "property": "optical response and colour of a metal", "method": {"name": "r²SCAN", "program": "dft", "known_error": "In our tests on 21 metals, its reflectance near 633 nm missed the measured one by 4 percentage points in the median, but by 19 to 28 in copper, TiN and AuAl₂, and in an earlier test by 38 in VN."}, "notes": ["The spectrum is that of independent particles, without local fields or spin–orbit coupling. The free electrons' damping isn't calculated, but taken as 0.1 eV. The transitions between bands are smeared by 0.1 eV, and their lifetimes, which would smooth peaks and dips, are left out.", "A reflectance is a flat surface's at normal incidence, and the colour is that of its mirror reflection in daylight. They and ε are means over polarisations. The film is free-standing and has that mean ε, and the sunlight is AM1.5G. The sphere is far smaller than the wavelength, and a value for a range is a mean over photon energy.", "The lowest plasmon is taken as the first energy at which ε₁ rises through zero with an ε₂ under 2, or under 5 if that zero is sharp. The strongest peak of energy loss can lie far higher. Over 8 eV ε₁ often grazes zero, so the plasmon can be many eV wide, and another zero could have counted. Its energy hasn't been tested against measurement."], "values": {"unscreened_plasma_energy_of_free_electrons_eV": 5.31, "least_unscreened_plasma_energy_over_polarisations_eV": 4.68, "polarisation_of_plasmon_and_onset": "across c", "lowest_plasmon_eV": 20.99, "interband_onset_eV": null, "reflectance_percent": {"450 nm": 52, "550 nm": 57, "633 nm": 58, "650 nm": 58}, "permittivity_at_633_nm": {"ε1": -8.5, "ε2": 15}, "interband_ε2": {"0.5 eV": 54, "0.75 eV": 50, "1 eV": 33, "1.25 eV": 26, "1.5 eV": 20, "2 eV": 14, "3 eV": 6.1, "5 eV": 9.0}, "plasmonic_quality_−ε1/ε2_at_633_nm": 0.58, "colour_CIELAB": {"L*": 80, "a*": -1, "b*": 4, "C*": 4}, "sunlight_absorbed_by_an_opaque_piece_percent": 39, "daylight_through_a_10_nm_film_percent": 35, "width_of_hyperbolic_range_eV": 0.48, "absorption_of_a_small_sphere_in_water_um2_per_um3": {"400 to 700 nm": 17, "700 to 1350 nm": 6.8}, "mean_interband_ε2_from_800_to_2500_nm": 36}, "structure": {"cell": {"a": 7.229, "c": 2.851}, "sites": [["Mg", "2a", 0, 0, 0], ["Ir", "4h", 0.163, 0.663, 0.5], ["Al", "4g", 0.3674, 0.8674, 0]], "relaxed_in": "r²SCAN", "starting_structure": "a calculated one from the Alexandria database"}, "ground_state": {"method": "r²SCAN", "program": "dft", "energy_above_hull_meV_per_atom": 39, "magnetic_order": "none"}, "notes_on_the_results": {"notes": ["The free electrons' plasma energy is 5.31 eV (5.6 across c and 4.7 along c). The plasmon is given for light polarised across c, where the crystal conducts best. That polarisation's ε₁ first rises through zero at 4.15 eV, but with an ε₂ of 3.8 that is too damped to count as a plasmon. With such a loss a zero counts only if its width is under a fifth of its energy, and this one's width is 1.83 eV. The lowest zero that is sharp, or has little loss, is the plasmon at 20.99 eV.", "Up to 8 eV, the mean ε₂ of the transitions between bands has a local peak of 9.6 at 5.2 eV. For light polarised across c, the ε₂ of the transitions between bands is already over 1 at 0.3 eV, the lowest energy that is looked at, so no onset is given. A clear window, in which it stays under 1 just above the plasmon, is looked for only where the plasmon lies under 5 eV.", "At 633 nm, by axis, ε is −16 + 18i across c and 6.2 + 7.0i along c. Depending on the polarisation, it reflects 72% across c and 30% along c, a contrast of 42 points.", "Between 0.5 and 5 eV, a small sphere of it in water absorbs with its most prominent peak at 3.72 eV, where its cross-section for each volume is 58 μm² per μm³ and ε is −1.9 + 4.4i for the polarisation that absorbs most. The sphere's plasmon needs ε₁ near −3.5 and a small ε₂.", "From 2.22 eV to 2.70 eV the crystal is hyperbolic: ε₁ is negative for one polarisation and positive for another, and in both larger in size than ε₂. The loss matters least at 2.44 eV, where ε is −11 + 10i across c and 6.8 + 5.2i along c. Its lower end is set by the negative ε₁, and just beyond it ε is −14 + 14i across c. Its upper end is set by the negative ε₁, and just beyond it ε is −8.0 + 8.1i across c."]}, "run_times": {"this_property": ["r²SCAN single point with independent-particle optics (10 atoms, 400 k-points, 200-point k-mesh for the optics, 119 bands, k·p interpolation between the k-points): 64 s on 4 vCPUs (AMD EPYC)."]}}